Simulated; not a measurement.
{"formula": "AgCu2PS4", "space_group": "Pmn2_1", "property": "quasiparticle band gap", "method": {"name": "G₀W₀ from r²SCAN with the DFT code's correction for the incomplete basis, without phonons or spin–orbit coupling, but for the values that name the coupling", "program": "The DFT code, with the basis correction from", "known_error": "In our tests on 40 compounds of Cu, G₀W₀ from r²SCAN with the basis correction and the self-energy's diagonal alone missed 26 measured band gaps by 0.3 eV on average (by 14% in the median) and by 0.8 at worst, and was too wide in 6 and too narrow in 20. It lay from 0.19 eV below to 0.78 eV above the 14 measured optical gaps, which excitons can lower, and differed from them by 7% in the median. Spin–orbit coupling was included in those tests."}, "notes": ["For the gap with spin–orbit coupling, each band edge is moved as the coupling moves it in r²SCAN.", "Coordinates of k are in the reciprocal axes of the conventional cell."], "values": {"band_gap_eV": 2.4, "gap_type": "indirect", "valence_top_at": "zone-boundary point k = (0, 0.5, 0)", "conduction_bottom_at": "Γ", "least_direct_gap_eV": 2.51, "least_direct_gap_at": "Γ", "numerical_error_eV": 0.25, "quasiparticle_weight_at_valence_top": 0.72, "quasiparticle_weight_at_conduction_bottom": 0.78, "gap_between_the_same_states_in_r²SCAN_eV": 1.52, "gap_between_the_same_states_with_bare_exchange_eV": 10.8, "band_gap_with_spin_orbit_eV": 2.39, "least_direct_gap_with_spin_orbit_eV": 2.5}, "structure": {"cell": {"a": 7.634, "b": 6.267, "c": 6.176}, "sites": [["Ag", "2a", 0, 0.1481, 0], ["Cu", "4b", 0.2486, 0.3189, 0.501], ["P", "2a", 0, 0.813, 0.5087], ["S", "2a", 0, 0.1344, 0.5936], ["S", "2a", 0, 0.7789, 0.1741], ["S", "4b", 0.2204, 0.6624, 0.6334]], "relaxed_in": "r²SCAN", "starting_structure": "a calculated one from the Materials Project"}, "ground_state": {"method": "r²SCAN", "program": "dft", "energy_above_hull_meV_per_atom": 0, "band_gap_eV": 1.52, "magnetic_order": "none"}, "notes_on_the_results": {"notes": ["On 16 k-points, with the screening and the empty bands cut off at 100 eV, G₀W₀'s gap is an unconverged 1.99 eV between the final edge states. Extrapolating the mesh, from 8 and 16 points, changes that by +0.02 eV. The DFT code's own correction for the incomplete basis, taken from two further runs on that finer mesh, one without it and one with it and with the program's own choice of bands and screening cutoff, changes it by +0.38 eV. The numerical error is about ±0.25 eV, mostly from the basis. The basis's share of that error isn't measured for this crystal, but is taken as 40% of the correction, and at least 0.25 eV.", "The compact d levels of Ag and Cu converge very slowly with the basis in GW, so where they form a band edge, the gap rests on the DFT code's correction for that basis, and may be off by a few tenths of an eV.", "Spin–orbit coupling changes r²SCAN's gap by under 0.02 eV.", "As is usual, this G₀W₀ takes only the self-energy's diagonal, and linearises the quasiparticle equation. The weights Z are from the runs without the basis correction.", "The DFT code gives the quasiparticle levels and their correction for the basis, and our own scripts extrapolate them in k-points and interpolate them onto a denser mesh of k-points."]}, "run_times": {"this_property": ["G₀W₀@r²SCAN quasiparticle energies with their ground state, 2 runs (16 atoms, 757 bands, 100 eV screening cutoff): 49 s (8 k-points) and 2.2 min (16 k-points) on 4 vCPUs (AMD EPYC).", "r²SCAN single point with band energies (16 atoms, 36 k-points, bands at 2 k-points): 12 s on 4 vCPUs (AMD EPYC).", "G₀W₀@r²SCAN quasiparticle energies without the basis correction, with their ground state (16 atoms, 16 k-points, 757 bands, 100 eV screening cutoff): 1.8 min on 4 vCPUs (Intel Xeon).", "G₀W₀@r²SCAN quasiparticle energies with the basis correction, with their ground state (16 atoms, 16 k-points, 477 bands, 101 eV screening cutoff): 93 s on 4 vCPUs (Intel Xeon).", "r²SCAN+SOC single point with band energies (16 atoms, 36 k-points, with a search for the band edges over many further k-points): 17 s on 16 vCPUs (AMD EPYC).", "Together these used 31 vCPU-minutes."]}}